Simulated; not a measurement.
{"formula": "Ca3AsCl3", "space_group": "Pm-3m", "property": "relaxed structure and formation energy", "method": {"name": "r²SCAN+rVV10", "program": "dft", "known_error": "On compounds with a large volume per atom in our tests, it missed measured formation enthalpies by 0.06 eV per atom and volumes by 1.7% on average. Its competing phases and elements may have used any of our builds. Put on one zero, their energies agreed within 0.13 meV per atom in nine of ten, but about one magnetic run in fifty ended in another state."}, "notes": ["A learned potential took the relaxation's first steps, and DFT finished it. No distortion of lower symmetry was looked for, except any that an order of spins or orbitals brings, so the crystal may be unstable against one.", "The hull is built from a list of measured and predicted phases of these elements, in the same method. Most of those were relaxed by a learned potential and then loosely by DFT, which in a few left the potential's cell as it was.", "The formation energy is relative to fcc Ca, grey As and Cl₂ molecules.", "Our list of phases has no other structure of this formula, so none was compared.", "The gap in r²SCAN+rVV10 is typically 20 to 30% too narrow, by our tests."], "structure": {"cell": {"a": 5.716}, "sites": [["Ca", "3c", 0, 0.5, 0.5], ["As", "1b", 0.5, 0.5, 0.5], ["Cl", "3d", 0.5, 0, 0]], "relaxed_in": "r²SCAN+rVV10", "before_relaxation": {"source": "a calculated one from the Materials Project", "space_group": "Pm-3m", "cell": {"a": 5.756}, "sites": [["Ca", "3c", 0, 0.5, 0.5], ["As", "1b", 0.5, 0.5, 0.5], ["Cl", "3d", 0.5, 0, 0]]}}, "values": {"formation_energy_eV_per_atom": -2.357, "energy_above_hull_meV_per_atom": 0, "cohesive_energy_eV_per_atom": 4.31, "band_gap_eV": 2.12, "gap_is_direct": true, "least_direct_gap_eV": 2.12, "density_g_per_cm3": 2.68, "volume_Å3_per_atom": 26.68, "magnetic_order": "none", "dimensions_of_bonding": 3, "is_polar": false, "nearest_neighbours_Å": {"Ca–As": 2.86, "Ca–Cl": 2.86}, "neighbours": {"Ca": "2 As at 2.86 Å and 4 Cl at 2.86 Å [CaAs₂Cl₄ octahedron]", "As": "6 Ca at 2.86 Å", "Cl": "4 Ca at 2.86 Å"}, "lowest_mixture_of_other_formulas": [{"formula": "Ca2AsCl", "space_group": "I4_1/amd", "share_of_atoms": 0.571, "formation_energy_eV_per_atom": -1.984, "structure_is_from": "our own calculations"}, {"formula": "CaCl2", "space_group": "Pbca", "share_of_atoms": 0.429, "formation_energy_eV_per_atom": -2.808, "structure_is_by_analogy": true}], "energy_above_that_mixture_meV_per_atom": -20}, "notes_on_the_results": {"notes": ["Through its 2 As and 4 Cl, Ca shares edges with 8 Ca, and corners with 6 Ca (Ca–As/Cl–Ca 180°).", "The CaCl₂ in the mixture lies 10 meV per atom below a measured form, which is in space group Pnnm (COD 1011280).", "The relaxed crystal is itself among the listed phases, one from the Materials Project, and the Materials Project or the COD lists a sample in its space group.", "No moments survive from a start with parallel spins.", "The band gap is direct, at Γ."]}, "run_times": {"relaxation_and_ground_state": ["r²SCAN+rVV10 single point, 2 runs (7 atoms): 6 s (256 k-points) and 7 s (54 k-points, spin-polarised) on 4 vCPUs (AMD EPYC).", "r²SCAN+rVV10 relaxation (7 atoms, 54 k-points, 4 steps): 5 s on 4 vCPUs (AMD EPYC).", "r²SCAN+rVV10 single point with band energies, 2 runs (7 atoms, 54 k-points): 6 s (bands at 3 k-points) and 7 s (bands at 36 k-points) on 4 vCPUs (AMD EPYC).", "Together these used 2.1 vCPU-minutes."]}}